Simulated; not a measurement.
{"formula": "Tl3CdPu2S6", "space_group": "C2/m", "property": "relaxed structure and formation energy", "method": {"name": "r²SCAN+rVV10", "program": "dft", "known_error": "On compounds of Pa to Cm in our tests, with or without rVV10, it missed over 50 measured formation enthalpies by 0.07 to 0.08 eV per atom and 147 volumes by 2.2% on average."}, "notes": ["A learned potential took the relaxation's first steps, and DFT finished it. No distortion of lower symmetry was looked for, except any that an order of spins or orbitals brings, so the crystal may be unstable against one.", "The values with spin–orbit coupling rest on a further run, with no atom moved and the spins started along c. All the others leave it out. With Pa to Cm we haven't tested the coupling's effect on the formation energy against measurement, and it can differ much between functionals and between programs.", "The hull is built from a list of measured and predicted phases of these elements, in the same method. Most of those were relaxed by a learned potential and then loosely by DFT, which in a few left the potential's cell as it was.", "In our tests the cohesive energies of Th to Cm missed by up to 1 eV per atom.", "Without spin–orbit coupling, which lowers free atoms of Tl, Pb, Bi and Po, the cohesive energy is too high.", "The density takes Pu's mass number as 244.", "A label such as Tl1 counts that element's sites, in the structure's order.", "Our list of phases has no other structure of this formula, so none was compared.", "A partly filled 5f shell has several states in r²SCAN, and a calculation can end in one that is up to 0.1 eV per atom above the lowest, with another gap and another ranking of the magnetic orders.", "The moments on plutonium are the spins alone, without the orbital moment, which opposes the spin and is usually as large or larger. The real moments on plutonium, and their order, may be quite different, or they may vanish. With five 5f electrons plutonium's real moment is about 1 μB at most, and with six it is zero, so a larger spin here doesn't mean a larger real moment.", "Plutonium has no stable isotope, so this crystal is radioactive.", "Its gap is called direct or indirect in the zone of the magnetic cell, which is 4 times as large as the crystal's primitive cell and folds its bands. r²SCAN puts the filled 5f levels of plutonium too high and the empty ones too low, so the real gap may be much wider than r²SCAN's.", "Its band edges weren't searched for again with spin–orbit coupling, so its gap with that may be too wide. Its two gaps alone don't show whether spin–orbit coupling has inverted the bands.", "r²SCAN+rVV10 can choose the wrong magnetic order, or give one to a crystal that really has none."], "caution": "Some of these results are doubtful; see the notes after them.", "structure": {"cell": {"a": 6.943, "b": 11.966, "c": 7.765, "beta": 106.98}, "sites": [["Tl", "2a", 0, 0, 0], ["Tl", "4g", 0, 0.3361, 0], ["Cd", "2d", 0, 0.5, 0.5], ["Pu", "4h", 0, 0.1673, 0.5], ["S", "4i", 0.23, 0, 0.6971], ["S", "8j", 0.2367, 0.331, 0.7037]], "relaxed_in": "r²SCAN+rVV10", "before_relaxation": {"source": "a calculated one from the Alexandria database", "space_group": "C2/m", "cell": {"a": 6.949, "b": 12.045, "c": 7.843, "beta": 107.05}, "sites": [["Tl", "2a", 0, 0, 0], ["Tl", "4g", 0, 0.3351, 0], ["Cd", "2d", 0, 0.5, 0.5], ["Pu", "4h", 0, 0.1669, 0.5], ["S", "4i", 0.2244, 0, 0.6962], ["S", "8j", 0.2376, 0.3286, 0.6998]]}}, "values": {"formation_energy_eV_per_atom": -1.201, "energy_above_hull_meV_per_atom": 22, "cohesive_energy_eV_per_atom": 4.06, "band_gap_eV": 0.1, "gap_is_direct": false, "least_direct_gap_eV": 0.12, "density_g_per_cm3": 7.57, "volume_Å3_per_atom": 25.71, "magnetic_order": "antiferromagnetic", "kind_of_order_is_decided_in_this_method": true, "net_moment_μB_per_formula_unit": 0.0, "formation_energy_with_spin_orbit_eV_per_atom": -1.166, "band_gap_with_spin_orbit_eV": 0.07, "dimensions_of_bonding": 3, "is_polar": false, "nearest_neighbours_Å": {"Pu–S": 2.73, "Cd–S": 2.74, "Tl–S": 3.19}, "neighbours": {"Tl1": "6 S (4 at 3.20 and 2 at 3.21 Å) [TlS₆ octahedron, angles 77 to 103°]", "Tl2": "6 S (4 at 3.19 and 2 at 3.21 Å) [TlS₆ octahedron, angles 76 to 105°]", "Cd": "6 S (2 at 2.74 and 4 at 2.79 Å) [CdS₆ octahedron, angles 86 to 94°]", "Pu": "6 S (2 at 2.73 and 4 at 2.74 Å) [PuS₆ octahedron, angles 86 to 94°]", "S1": "2 Pu at 2.73 Å, 1 Cd at 2.74 Å and 3 Tl at 3.21 Å", "S2": "2 Pu at 2.74 Å, 1 Cd at 2.79 Å and 3 Tl (2 at 3.19 and 1 at 3.20 Å)"}, "shortest_distances_of_other_pairs_Å": {"Tl–Tl": 3.92, "Cd–Pu": 3.98, "Pu–Pu": 4.0}, "lowest_mixture_of_other_formulas": [{"formula": "Tl4PuS4", "space_group": "C2/m", "share_of_atoms": 0.562, "formation_energy_eV_per_atom": -0.936, "structure_is_from": "Alexandria"}, {"formula": "CdS", "space_group": "P6_3mc", "share_of_atoms": 0.167, "formation_energy_eV_per_atom": -0.786, "structure_is_from": "the Materials Project"}, {"formula": "Pu3S5", "space_group": "Pnma", "share_of_atoms": 0.167, "formation_energy_eV_per_atom": -2.043, "structure_is_by_analogy": true}, {"formula": "Pu2S3", "space_group": "Pnma", "share_of_atoms": 0.104, "formation_energy_eV_per_atom": -2.157, "structure_is_by_analogy": true}], "energy_above_that_mixture_meV_per_atom": 22}, "notes_on_the_results": {"notes": ["Through its 6 S, each Tl shares edges with 6 Tl, 2 Cd and 4 Pu, and corners with 2 Cd and 4 Pu. Through its 6 S, Cd shares edges with 6 Tl and 6 Pu, and corners with 6 Tl. Through its 6 S, Pu shares edges with 6 Tl, 3 Cd and 3 Pu, and corners with 6 Tl.", "The formation energy is relative to hcp Tl, hcp Cd, distorted δ-Pu (not its usual form, antiferromagnetic in r²SCAN+rVV10, unlike the real metal) and orthorhombic S₈.", "In its magnetic order, a distortion shifts atoms by up to 0.04 Å, which is averaged out in the structure that is given."]}, "run_times": {"relaxation_and_ground_state": ["The learned potential PET-OMat, first guess at the structure, which DFT may not use (12 atoms): 7 s on 4 vCPUs (Intel Xeon).", "r²SCAN+rVV10 single point (12 atoms, 40 k-points, spin-polarised): 92 s on 4 vCPUs (Intel Xeon).", "r²SCAN+rVV10 single point, 17 runs (spin-polarised, light settings): from 21 s (12 atoms, 108 k-points) to 14 min (48 atoms, 36 k-points) on 16 vCPUs (Intel Xeon), summing to 43 min.", "r²SCAN+rVV10 single point, 2 runs (48 atoms, spin-polarised): 23 min (36 k-points, light settings) and 37 min (84 k-points) on 32 vCPUs (Intel Xeon).", "r²SCAN+rVV10 relaxation, 9 runs (spin-polarised): from 2.6 min (12 atoms, 320 k-points, 2 steps) to 79 min (48 atoms, 32 k-points, 11 steps) on 16 vCPUs (Intel Xeon), summing to 3.5 h.", "r²SCAN+rVV10 single point, with its SCF unconverged (48 atoms, 36 k-points, spin-polarised, light settings): 37 min on 16 vCPUs (Intel Xeon).", "r²SCAN+rVV10 single point with band energies, 3 runs (48 atoms, spin-polarised): from 4.8 min (16 k-points, bands at 13 k-points) to 21 min (80 k-points, bands at 33 k-points) on 16 vCPUs (Intel Xeon), summing to 43 min.", "r²SCAN+rVV10+SOC single point with band energies (48 atoms, 16 k-points, bands at 13 k-points): 2.1 h on 16 vCPUs (Intel Xeon).", "Together these used 155 vCPU-hours."]}}